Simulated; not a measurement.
{"formula": "Cu6CoGeS8", "space_group": "F-43m", "property": "Bader charges", "method": {"name": "r²SCAN, with Bader's analysis of the density", "program": "our DFT code", "known_error": "In our tests on over 100 crystals, our DFT code's and VASP's mean charges of an element differed by 0.01 e in the median, and by about 0.3 e at most, in perchlorates, where our DFT code's match a calculation with all the electrons."}, "notes": ["A Bader charge is not an oxidation state: in a salt it's usually smaller, and in an alloy it also counts how the atoms share the space.", "Our own script averages the atoms' charges, and gives any maximum of the density on a bond between two like atoms of a non-metal or metalloid to those atoms.", "Electrons between the atoms, as in an electride, count as an atom's unless the density has a maximum there.", "The remaining notes are on the crystal's structure and ground state.", "Without a U, r²SCAN can turn an insulating sulfide or selenide with moments into a metal, as r²SCAN did GaV₄S₈ in our tests, though most such metals had no gap in HSE06 either.", "r²SCAN can give a metal moments that are too large, or that the real one lacks, and can choose the wrong order."], "values": {"mean_charges_e": {"Cu": 0.62, "Co": 0.87, "Ge": 1.37, "S": -0.74}, "mean_basin_volumes_Å3": {"Cu": 13.0, "Co": 11.8, "Ge": 13.0, "S": 22.3}}, "structure": {"cell": {"a": 10.399}, "sites": [["Cu", "24f", 0.244, 0, 0], ["Co", "4c", 0.25, 0.25, 0.25], ["Ge", "4d", 0.75, 0.75, 0.75], ["S", "16e", 0.1286, 0.1286, 0.1286], ["S", "16e", 0.6251, 0.6251, 0.6251]], "relaxed_in": "r²SCAN", "starting_structure": "a calculated one, made by putting other elements into a structure from the Materials Project or the Crystallography Open Database and relaxing it with the learned potential PET-OMat"}, "ground_state": {"method": "r²SCAN", "program": "our DFT code", "energy_above_hull_meV_per_atom": 22, "magnetic_order": "ferromagnetic"}, "run_times": {"this_property": ["Our DFT code, r²SCAN single point with Bader charges (16 atoms, 9×9×9 k-mesh, spin-polarised): 2.0 min on 16 vCPUs (AMD EPYC)."]}}